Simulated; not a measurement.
{"defect": "C in place of Ga", "passivant": "H", "place": "3.3 Å into the GaN from interface 1, the Ga face, (0001), of GaN under Al₂O₃", "stack": "Al₂O₃ on GaN(0001)", "series": ["H beside an impurity on one Ga site of GaN (at Ga110) in a stack of Al₂O₃ on GaN(0001), by the impurity", "H beside C on the Ga site of GaN in a stack of Al₂O₃ on GaN(0001), by its depth at interface 1, the Ga face, (0001), of GaN under Al₂O₃"], "model": "The clean cell has 285 atoms and is 11.5 × 11.5 Å in the plane. It repeats 13 Å of GaN and 11 Å of amorphous Al₂O₃, with no vacuum. The cell is a periodic stack of 13 Å of GaN(0001), at its own r²SCAN lattice in the plane, and 11 Å of amorphous Al₂O₃, of about 3.2 g/cm³. The channel's two faces have 14 Ga–O, 12 N–Al, 3 N–H and 1 Ga–H bonds. The film has just enough oxygen to close every shell. The learned potentials NEP89 and PET-MAD melted the film and cooled it over about 110 ps, with restraints that kept the faces' chosen bonds, the layers and a small dipole, and hindered its crystallising. It was chosen from several such quenches for a clean gap and a weak field in the channel, in r²SCAN. r²SCAN made and undid 24 defects in it, to let it settle, and relaxed its atoms and its period. A real interface has many local structures, and this is only one model. The disorder of so small a cell leaves a built-in field of about 0.9 V/nm in the film, in HSE06, which shifts its levels with depth. The Al₂O₃ has partly ordered, following the crystal, with its O in five planes, so it is no true glass, though its band edges are taken as the glass's.", "method": "Plane-wave PAW DFT in our DFT code, with waves that fade out about a cutoff of 510 eV and end at 561, the one k-point (¼, ¼, ¼) and 0.01 eV of Gaussian smearing. The meta-GGA r²SCAN and the screened hybrid HSE06 each relaxed all the atoms, at a fixed lattice. The learned potential PET-MAD, which knows no charge, relaxed 52 starts of the bare defect and 82 with the passivant, and proposed their forms. Rough neutral single points, and then the relaxed states' orbitals, suggested which charges could be stable with the Fermi level between about -0.3 and 3.5 eV on HSE06's scale below. No charge past ±4 was tried, nor past ±2 in a cell that differs from the clean one only by an O atom or an added H. This case is an exception, as its search went on to +6. r²SCAN relaxed the likeliest forms, and any that were built by rule, with the charge +5, +4, +3, +2, +1, 0, −1, −2 or −3 when bare and +5, +4, +3, +2, +1 or 0 with the passivant. In each charge that the bare defect or the passivated one held, it also relaxed any new form among the lowest two that another learned potential found from those forms and 32 or more distortions. For the bare and the passivated defect that search had two rounds, whose starts and forms are counted together, repeats included. The second had more and other distortions, and handed up to twice as many forms to r²SCAN. Since the first binding energies suggested that the two cells had settled differently, each was then also started from the other's stable states, with the passivant taken out or put in as ions. In the end, in the model of the images, one Gaussian and its dipole were replaced, unless that gave a lower energy, by three Gaussian charges of either sign, at the defect's centre and 4 Å above and below it, which add up to its own and are fitted to the far atoms' potential. The forms were then ranked again. HSE06 relaxed the lowest of them, and further starts. Each charge's lowest state was then solved again with a free spin and a search for lower electronic states. A charge counts only if it stays at the defect, and its periodic images are removed by this study's own solution of Komsa and Pasquarello's model for layered dielectrics. The single points are only of the charges that HSE06 holds. So small a cell can't show a shallow level. A layer's band edges are calculated apart, in the same functional on a k-mesh, and lined up by the potential at its inner atoms. They are the bulk material's, and lack a thin layer's confinement, though a monolayer's are those of the lone sheet. A crystal's have r²SCAN's shift from spin–orbit coupling, which nothing else has, and a glass's lie in the tails of its bands. No energy has vibrations or temperature.", "known_errors": "Against 10 measured activation energies of H₂'s reaction with dangling bonds and of the H's loss, with zero-point terms, HSE06 was 0.35 eV off on average (16% of their size). That missed our marks, but beat predicting no change between like cases. The others' mean misses were: HISS 0.36 eV (17%), r²SCAN 0.39 eV (18%). At the Si and Ge of a channel, its barriers counted from H₂ in the gas were on average 0.33 eV too low (21%), and its energies to free an H atom 0.48 eV too high (18%). Some of the measured barriers count from H₂ dissolved in the oxide, which could move that first error by 0.1 eV (6%) either way. Those are all in Si, SiGe, SiC or SiO₂, and no other material's, passivant's or step's energy was checked. r²SCAN's anharmonic X–H stretches were on average 2.6% from 12 measured ones, some of them on free surfaces. That failed our check, as it did no better between like cases than predicting no change. Against 10 measured levels of dangling bonds at Si and SiC under SiO₂, HSE06 was 0.58 eV off on average (28% of the gap). That failed our check, as it did no better between like cases than predicting no change. On Si its +1/0 levels were on average 0.31 eV too low (28%), and its 0/−1 levels 0.13 eV too high (12%). On SiC those of a C adatom over a second-layer C, which may not be the measured centre, were 2.01 eV too high (62%). On the hollow site, which was tried afterwards, its +1/0 level was 0.43 eV too low (13%), and its 0/−1 level 0.92 eV too high (28%). Against 46 measured levels of main-group defects in bulk crystals, placed in the middle of such stacks' channels, HSE06 gave a value for 43, and was 0.13 eV off on average (7% of the gap). That missed our marks, but beat predicting no change between like cases. Against 24 measured levels of transition metals placed likewise, HSE06 was 0.18 eV off on average (13% of the gap). That passed our check. Against 9 measured levels in insulators, which are less surely assigned, HSE06 gave a value for 7, and was 0.54 eV off on average (8% of the insulator's calculated gap), mostly too low. That missed our marks, but beat predicting no change between like cases. Against 36 measured valence offsets at insulators, HSE06 was 0.73 eV off on average (36% of their size), mostly too low. That missed our marks, but beat predicting no change between like cases. HSE06's isotropic hyperfine couplings were a median of 22% from 9 measured ones. That missed our marks, but beat predicting no change between like cases. This stack's HSE06 barrier for holes from GaN into amorphous Al₂O₃, at its (0001) face, is 0.65 eV (60%) under the median of 5 laboratories' measurements, which span 1.4 eV. This stack's HSE06 barrier for holes from GaN into amorphous Al₂O₃, at its (000-1) face, is 0.56 eV (28%) under one laboratory's measurement. This stack's HSE06 barrier for electrons from GaN into amorphous Al₂O₃, at its (0001) face, is 0.40 eV (18%) under one laboratory's measurement. A 4×4 k-mesh moved r²SCAN's formation energies of seven defects by up to 0.03 eV (about 1%) in a stack on Si that is 12 Å wide, and a Si vacancy's by 0.18 eV (about 5%) in one of 11 Å. The search for forms had one round unless the method says two, and it can miss a lower one, above all in a glass. After one round, a harder search put some charge over 0.1 eV lower in r²SCAN in 18 of 70 random defects, by 0.55 eV on average (19% of those formation energies) and up to 1.3. After two, a third round did so in 8 of 50 others, by 0.47 eV on average (23% of those formation energies) and up to 1.0. A state with fewer than two unpaired electrons had our DFT code's light search for lower electronic states, and its standard one lowered none of 180 such states. In 139 defects, VASP's r²SCAN levels on the same structures differed by 0.02 eV on average (0.8% of the first layer's HSE06 gap). In 73 cases drawn at random, a wider search from another seed found a passivated form over 0.1 eV lower in r²SCAN for 21, by up to 3.44 eV (74% of its binding energy). In 69 cases, VASP's r²SCAN binding energy on the same structures differed by 0.03 eV on average (0.5%).", "notes": ["In HSE06's charge +5, +4, +3, +2 and +1 the passivant isn't bonded to C286, as it is in the rest. A level between the two sorts moves the passivant, which may have a barrier.", "The lone interstitial: In HSE06's charge +1 it brings the new bonds N14–Ga59 and N74–H286. In HSE06's charge −1 it brings the new bonds Ga46–H286, Ga48–H286 and Ga58–H286.", "At a level outside the gap of GaN, one of the two charges would in time give its carrier to those bands. It stays at the defect here, since this thin cell's gap is wider or its own atoms hold it.", "Bare: In HSE06 these atoms have left their sites in the clean stack, by up to 2.3 Å: in charge +5, +4 and +3, N125, O151 and O225. The energies and levels of such a charge include that rearrangement.", "Bare: In HSE06's charge +5, +4 and +3 the stack has rebonded well beyond the defect, and an atom over 5 Å away has moved by over 1 Å. Its energy and levels include that rearrangement.", "Bare: In HSE06's charge +4 and +3 the stack's own anions have bonded to each other (N94–N125), which takes two holes. A level that makes such a bond may be the stack's own, and the search reaches it beside only some defects.", "With the passivant: In HSE06 these atoms have left their sites in the clean stack, by up to 2.2 Å: in charge +5, +4 and +3, N125, O151 and O225. The energies and levels of such a charge include that rearrangement.", "With the passivant: In HSE06's charge +4 the stack's own anions have bonded to each other (N94–N125), which takes two holes. A level that makes such a bond may be the stack's own, and the search reaches it beside only some defects."], "conventions": "Edges, levels and orbitals count from each functional's own valence edge of GaN, where that layer comes nearest to the bare defect, though a lone interstitial inside that layer counts from the edge at its own place. A built-in field makes that edge vary with depth, which moves any energy that changes the charge. A binding energy is what it takes to remove the passivant, and a reaction energy is negative where passivation gives energy off. An energy at an edge or at mid-gap has the Fermi level there in GaN, and each defect in its lowest held charge. Atoms keep their numbers in the clean stack, added ones follow those, and z runs across the layers. Each near atom is at its periodic image nearest the defect, so a bond may cross the cell's edge. An IAO charge is an atom's charge in our DFT code's intrinsic atomic orbitals.", "band_edges_eV": {"HSE06": {"GaN": {"valence": 0.0, "conduction": 3.21}, "amorphous Al₂O₃": {"valence": -0.4, "conduction": 5.04}}, "HISS": {"GaN": {"valence": 0.0, "conduction": 4.06}, "amorphous Al₂O₃": {"valence": -0.64, "conduction": 5.87}}, "TASK": {"GaN": {"valence": 0.0, "conduction": 3.11}, "amorphous Al₂O₃": {"valence": -0.24, "conduction": 5.88}}, "r²SCAN": {"GaN": {"valence": 0.0, "conduction": 2.36}, "amorphous Al₂O₃": {"valence": -0.13, "conduction": 4.24}}, "G₀W₀ from HSE06, in the bulk crystal, on HSE06's scale, with no like correction to the defect's levels": {"known_error": "G₀W₀'s edges aren't shown to be better than the hybrids'. It has no vertex terms or vibrations, its gap of Si is 1.41 eV, or 26% over the 1.12 measured at room temperature, and a start from r²SCAN made seven crystals' gaps 6 to 15% narrower.", "GaN": {"valence": -0.8, "conduction": 3.11}}}, "binding_energy_eV": {"against a free H atom": {"with both in charge +5": {"HSE06": 2.76, "HISS": 2.86}, "with both in charge +4": {"HSE06": 3.13, "HISS": 3.19, "r²SCAN": 3.08}, "with both in charge +2": {"HSE06": 4.39, "HISS": 4.57, "r²SCAN": 4.29}, "with both in charge +1": {"HSE06": 2.65, "HISS": 2.88, "r²SCAN": 2.73}, "with both in charge 0": {"HSE06": 3.61, "HISS": 3.63, "r²SCAN": 3.52}, "at the valence edge": {"HSE06": 3.13, "HISS": 3.19, "r²SCAN": 3.34}, "at mid-gap": {"HSE06": 3.19, "HISS": 3.48, "r²SCAN": 3.05}, "at the conduction edge": {"HSE06": 3.47, "HISS": 3.24, "r²SCAN": 3.42}}, "against interstitial H, as found at one place 5.1 Å into the GaN": {"at mid-gap, where HSE06 gives that the charge +1": {"HSE06": 1.73, "r²SCAN": 1.71}, "at the conduction edge, where HSE06 gives that the charge −1": {"HSE06": 2.94, "r²SCAN": 3.04}}}, "reaction_energy_at_mid-gap_eV": {"exchanging atoms with H₂ molecules": {"HSE06": -0.92, "HISS": -1.22, "r²SCAN": -0.71}}, "effect on the gap of GaN": {"bare, it has a deep level in the gap; with the passivant, it has a deep level in the gap": ["HSE06", "HISS", "TASK", "r²SCAN"]}, "lowest_held_charges_as_the_Fermi_level_rises_through_that_gap": {"bare": {"HSE06": ["+4", "+3", "+1", "−1"], "HISS": ["+4", "+3", "+1", "0", "−1"], "TASK": ["+3", "+1", "0", "−1"], "r²SCAN": ["+3", "+1"]}, "passivated": {"HSE06": ["+4", "+2", "+1", "0"], "HISS": ["+4", "+2", "0"], "TASK": ["+2", "+1", "0"], "r²SCAN": ["+2", "+1", "0"]}}, "charge_transition_levels_eV": {"bare": {"+4/+3": {"HSE06": 0.36, "HISS": 0.74, "r²SCAN": -0.1}, "+3/+2, which are never the lowest together in HSE06": {"HSE06": 1.87, "HISS": 2.35, "TASK": 0.86, "r²SCAN": 0.95}, "+3/+1": {"HSE06": 1.13, "HISS": 1.64, "TASK": 0.32, "r²SCAN": 0.45}, "+2/+1, which are never the lowest together in HSE06": {"HSE06": 0.4, "HISS": 0.93, "TASK": -0.21}, "+1/0, which are never the lowest together in HSE06": {"HSE06": 3.15, "HISS": 3.39, "TASK": 2.69, "r²SCAN": 2.46}, "+1/−1": {"HSE06": 3.11, "HISS": 3.52, "TASK": 2.86, "r²SCAN": 2.5}, "0/−1, which are never the lowest together in HSE06": {"HSE06": 3.07, "HISS": 3.66, "TASK": 3.03, "r²SCAN": 2.54}}, "passivated": {"+4/+3, which are never the lowest together in HSE06": {"HSE06": 1.44, "HISS": 1.78, "r²SCAN": 0.82}, "+4/+2": {"HSE06": 0.48, "HISS": 0.86, "TASK": -0.3, "r²SCAN": -0.18}, "+3/+2, which are never the lowest together in HSE06": {"HSE06": -0.49, "HISS": -0.07, "TASK": -1.63, "r²SCAN": -1.17}, "+2/+1": {"HSE06": 2.14, "HISS": 2.63, "TASK": 1.81, "r²SCAN": 1.5}, "+1/0": {"HSE06": 2.2, "HISS": 2.63, "TASK": 1.85, "r²SCAN": 1.67}}}, "agreement_of_the_functionals": {"spread_of_the_binding_energy_at_mid-gap": "0.43 eV, or 13% of HSE06's binding energy", "all_give_the_reaction_with_the_elements_one_sign": true}, "bare_at_mid-gap_in_HSE06": [{"charge": "+1", "net_spin_moment_mu_B": 0, "atoms": [{"atom": "C286", "bonds_angstrom": {"N94": 1.556, "N98": 1.565, "N91": 1.565, "N125": 1.576}, "bond_angles_degrees": [108.0, 108.8, 109.6, 110.1, 110.1, 110.3], "iao_charge": 0.45}], "new_bonds_angstrom": {"N91–C286": 1.57, "N94–C286": 1.56, "N98–C286": 1.56, "N125–C286": 1.58}, "largest_move_of_a_host_atom_angstrom": {"within 5 Å": 0.43, "beyond": 0.17}, "included_correction_for_periodic_images_eV": 0.12}], "passivated_in_HSE06": [{"charge": "+5", "net_spin_moment_mu_B": 1, "atoms": [{"atom": "C286", "bonds_angstrom": {"N98": 1.355, "N91": 1.356, "N125": 1.381}, "bond_angles_degrees": [112.8, 114.9, 132.1], "iao_charge": 0.46}, {"atom": "H287", "bonds_angstrom": {"O151": 1.014}, "iao_charge": 0.36}, {"atom": "N125", "bonds_angstrom": {"N94": 1.357, "C286": 1.381}, "bond_angles_degrees": [121.2], "iao_charge": -0.18, "iao_charge_in_the_clean_stack": -0.85}, {"atom": "Ga136", "bonds_angstrom": {"N135": 1.919, "N121": 1.935, "O225": 1.962, "O151": 2.069}, "bond_angles_degrees": [93.9, 101.6, 105.6, 108.9, 118.0, 125.6], "iao_charge": 1.02, "iao_charge_in_the_clean_stack": 0.94}, {"atom": "Ga139", "bonds_angstrom": {"O154": 1.872, "N124": 1.915, "N134": 1.917, "O151": 2.152}, "bond_angles_degrees": [103.1, 103.3, 104.3, 110.3, 115.7, 118.0], "iao_charge": 1.01, "iao_charge_in_the_clean_stack": 0.94}, {"atom": "Ga143", "bonds_angstrom": {"O158": 1.901, "N129": 1.905, "N122": 1.905, "O151": 2.037}, "bond_angles_degrees": [92.9, 109.1, 109.3, 109.6, 113.1, 122.1], "iao_charge": 1.01, "iao_charge_in_the_clean_stack": 0.94}, {"atom": "O151", "bonds_angstrom": {"H287": 1.014, "Ga143": 2.037, "Ga136": 2.069, "Ga139": 2.152}, "bond_angles_degrees": [83.4, 103.4, 103.8, 113.6, 120.5, 121.9], "iao_charge": -0.67, "iao_charge_in_the_clean_stack": -0.84}, {"atom": "Al230", "bonds_angstrom": {"O212": 1.773, "O197": 1.775, "O158": 1.809, "O225": 1.858}, "bond_angles_degrees": [96.9, 101.9, 111.6, 113.1, 116.4, 117.5], "iao_charge": 1.34, "iao_charge_in_the_clean_stack": 1.31}], "new_bonds_angstrom": {"N91–C286": 1.36, "N94–N125": 1.36, "N98–C286": 1.36, "N125–C286": 1.38, "Ga136–O225": 1.96, "Ga139–O151": 2.15, "Ga143–O151": 2.04, "O151–H287": 1.01, "O212–Al252": 2.0, "O217–Al276": 2.06}, "broken_bonds_angstrom": {"N125–Ga136": 3.8, "N125–Ga139": 3.17, "N125–Ga143": 3.62, "O151–Al230": 3.29, "O151–Al275": 3.76, "O212–Al231": 2.93, "O225–Al252": 3.83}, "largest_move_of_a_host_atom_angstrom": {"within 5 Å": 2.16, "beyond": 0.95}, "hirshfeld_spins": {"N125": 0.52, "N94": 0.21}, "hyperfine_couplings_MHz": [{"atom": "Ga109", "isotope": "Ga-69", "isotropic": 113.3, "principal_values": [98.0, 99.8, 142.1]}, {"atom": "Ga119", "isotope": "Ga-69", "isotropic": 88.1, "principal_values": [74.9, 76.7, 112.7]}, {"atom": "N125", "isotope": "N-14", "isotropic": 36.0, "principal_values": [0.9, 1.8, 105.3]}, {"atom": "N94", "isotope": "N-14", "isotropic": 7.6, "principal_values": [-5.4, -4.1, 32.3]}], "localised_orbitals": [{"eV": 1.11, "spin": "down", "filling": 0.0, "share_on_the_near_atoms": 0.82, "largest_shares": {"N125": 0.47, "N94": 0.19}}, {"eV": 1.85, "spin": "up", "filling": 0.0, "share_on_the_near_atoms": 0.8, "largest_shares": {"C286": 0.34, "N98": 0.09, "N91": 0.09}}, {"eV": 1.86, "spin": "down", "filling": 0.0, "share_on_the_near_atoms": 0.8, "largest_shares": {"C286": 0.33, "N91": 0.09, "N98": 0.09, "N125": 0.05}}], "included_correction_for_periodic_images_eV": 3.17}, {"charge": "+4", "net_spin_moment_mu_B": 0, "atoms": [{"atom": "C286", "bonds_angstrom": {"N91": 1.365, "N98": 1.369, "N125": 1.377}, "bond_angles_degrees": [113.1, 117.0, 129.9], "iao_charge": 0.47}, {"atom": "H287", "bonds_angstrom": {"N125": 1.012}, "iao_charge": 0.27}, {"atom": "N125", "bonds_angstrom": {"H287": 1.012, "C286": 1.377, "N94": 1.447}, "bond_angles_degrees": [106.7, 109.8, 119.4], "iao_charge": -0.27, "iao_charge_in_the_clean_stack": -0.85}, {"atom": "Ga136", "bonds_angstrom": {"O151": 1.917, "N135": 1.945, "N121": 1.956, "O225": 2.017}, "bond_angles_degrees": [92.1, 103.7, 107.9, 114.6, 114.8, 123.7], "iao_charge": 1.01, "iao_charge_in_the_clean_stack": 0.94}, {"atom": "Ga139", "bonds_angstrom": {"O154": 1.933, "N124": 1.936, "O151": 1.946, "N134": 1.95}, "bond_angles_degrees": [100.7, 107.6, 109.6, 110.7, 113.5, 114.6], "iao_charge": 1.0, "iao_charge_in_the_clean_stack": 0.94}, {"atom": "Ga143", "bonds_angstrom": {"O151": 1.917, "N129": 1.929, "N122": 1.932, "O158": 1.932}, "bond_angles_degrees": [91.8, 106.1, 106.8, 115.6, 117.4, 118.9], "iao_charge": 1.01, "iao_charge_in_the_clean_stack": 0.94}, {"atom": "O151", "bonds_angstrom": {"Ga143": 1.917, "Ga136": 1.917, "Ga139": 1.946}, "bond_angles_degrees": [116.1, 119.4, 124.5], "iao_charge": -0.75, "iao_charge_in_the_clean_stack": -0.84}, {"atom": "Al230", "bonds_angstrom": {"O197": 1.782, "O212": 1.788, "O158": 1.806, "O225": 1.857}, "bond_angles_degrees": [97.4, 99.6, 111.2, 111.8, 116.9, 120.5], "iao_charge": 1.34, "iao_charge_in_the_clean_stack": 1.31}], "new_bonds_angstrom": {"N91–C286": 1.37, "N94–N125": 1.45, "N98–C286": 1.37, "N125–C286": 1.38, "N125–H287": 1.01, "Ga136–O225": 2.02, "Ga139–O151": 1.95, "Ga143–O151": 1.92, "O212–Al252": 2.01}, "broken_bonds_angstrom": {"N125–Ga136": 3.66, "N125–Ga139": 2.9, "N125–Ga143": 3.53, "O151–Al230": 3.08, "O151–Al275": 3.58, "Al203–O237": 2.38, "O212–Al231": 2.89, "O225–Al252": 3.77}, "largest_move_of_a_host_atom_angstrom": {"within 5 Å": 1.99, "beyond": 0.91}, "localised_orbitals": [{"eV": 2.11, "spin": "both", "filling": 0.0, "share_on_the_near_atoms": 0.82, "largest_shares": {"C286": 0.35, "N91": 0.09, "N98": 0.08, "N125": 0.06}}], "included_correction_for_periodic_images_eV": 1.99}, {"charge": "+3", "net_spin_moment_mu_B": 1, "atoms": [{"atom": "C286", "bonds_angstrom": {"N125": 1.38, "N98": 1.439, "N91": 1.454}, "bond_angles_degrees": [114.5, 116.1, 127.0], "iao_charge": 0.24}, {"atom": "H287", "bonds_angstrom": {"N125": 1.011}, "iao_charge": 0.27}, {"atom": "N125", "bonds_angstrom": {"H287": 1.011, "C286": 1.38, "N94": 1.496}, "bond_angles_degrees": [106.2, 106.5, 118.7], "iao_charge": -0.3, "iao_charge_in_the_clean_stack": -0.85}, {"atom": "Ga136", "bonds_angstrom": {"O151": 1.915, "N135": 1.938, "N121": 1.949, "O225": 2.037}, "bond_angles_degrees": [90.5, 103.8, 108.9, 114.4, 116.0, 123.5], "iao_charge": 1.01, "iao_charge_in_the_clean_stack": 0.94}, {"atom": "Ga139", "bonds_angstrom": {"N124": 1.932, "O154": 1.936, "O151": 1.945, "N134": 1.95}, "bond_angles_degrees": [99.2, 107.8, 109.9, 110.4, 113.6, 115.7], "iao_charge": 1.0, "iao_charge_in_the_clean_stack": 0.94}, {"atom": "Ga143", "bonds_angstrom": {"O151": 1.92, "N129": 1.926, "N122": 1.929, "O158": 1.951}, "bond_angles_degrees": [90.0, 105.9, 106.3, 116.6, 118.1, 119.3], "iao_charge": 1.01, "iao_charge_in_the_clean_stack": 0.94}, {"atom": "O151", "bonds_angstrom": {"Ga136": 1.915, "Ga143": 1.92, "Ga139": 1.945}, "bond_angles_degrees": [115.4, 119.2, 125.1], "iao_charge": -0.74, "iao_charge_in_the_clean_stack": -0.84}, {"atom": "Al230", "bonds_angstrom": {"O197": 1.785, "O212": 1.793, "O158": 1.802, "O225": 1.853}, "bond_angles_degrees": [97.5, 99.4, 110.5, 111.3, 117.2, 121.3], "iao_charge": 1.34, "iao_charge_in_the_clean_stack": 1.31}], "new_bonds_angstrom": {"N91–C286": 1.45, "N94–N125": 1.5, "N98–C286": 1.44, "N125–C286": 1.38, "N125–H287": 1.01, "Ga136–O225": 2.04, "Ga139–O151": 1.95, "Ga143–O151": 1.92, "O212–Al252": 2.0}, "broken_bonds_angstrom": {"N125–Ga136": 3.65, "N125–Ga139": 2.84, "N125–Ga143": 3.38, "O151–Al230": 3.02, "O151–Al275": 3.53, "Al203–O237": 2.38, "O212–Al231": 2.89, "O225–Al252": 3.75}, "largest_move_of_a_host_atom_angstrom": {"within 5 Å": 1.94, "beyond": 0.91}, "hirshfeld_spins": {"C286": 0.47, "N94": 0.08, "N91": 0.07, "N98": 0.07}, "hyperfine_couplings_MHz": [{"atom": "C286", "isotope": "C-13", "isotropic": 142.9, "principal_values": [73.1, 73.8, 281.7]}, {"atom": "Ga76", "isotope": "Ga-69", "isotropic": 215.9, "principal_values": [203.0, 203.9, 241.0]}, {"atom": "N94", "isotope": "N-14", "isotropic": 33.2, "principal_values": [28.3, 28.5, 42.8]}, {"atom": "N125", "isotope": "N-14", "isotropic": 23.1, "principal_values": [20.0, 23.9, 25.4]}], "localised_orbitals": [{"eV": 0.76, "spin": "up", "filling": 1.0, "share_on_the_near_atoms": 0.86, "largest_shares": {"C286": 0.39, "N91": 0.1, "N98": 0.1, "N94": 0.07}}, {"eV": 3.26, "spin": "down", "filling": 0.0, "share_on_the_near_atoms": 0.79, "largest_shares": {"C286": 0.37, "N94": 0.07, "N91": 0.06, "N98": 0.06}}], "included_correction_for_periodic_images_eV": 1.1}, {"charge": "+2", "net_spin_moment_mu_B": 0, "atoms": [{"atom": "C286", "bonds_angstrom": {"N125": 1.328, "N98": 1.432, "N91": 1.438}, "bond_angles_degrees": [119.7, 119.8, 120.2], "iao_charge": 0.4}, {"atom": "H287", "bonds_angstrom": {"N94": 1.007}, "iao_charge": 0.29}, {"atom": "N125", "bonds_angstrom": {"C286": 1.328, "Ga136": 1.998, "Ga143": 2.008}, "bond_angles_degrees": [103.7, 118.3, 121.1], "iao_charge": -0.59, "iao_charge_in_the_clean_stack": -0.85}, {"atom": "Ga139", "bonds_angstrom": {"O154": 1.841, "N134": 1.874, "N124": 1.886}, "bond_angles_degrees": [112.7, 116.2, 116.6], "iao_charge": 1.02, "iao_charge_in_the_clean_stack": 0.94}], "new_bonds_angstrom": {"N91–C286": 1.44, "N94–H287": 1.01, "N98–C286": 1.43, "N125–C286": 1.33}, "broken_bonds_angstrom": {"N125–Ga139": 3.02}, "largest_move_of_a_host_atom_angstrom": {"within 5 Å": 0.76, "beyond": 0.17}, "included_correction_for_periodic_images_eV": 0.46, "near_atoms_angstrom": {"C286": [0.18, 0.69, -0.05], "H287": [-0.34, -1.05, -0.54], "N125": [0.12, 0.41, 1.24], "N91": [-0.98, 1.2, -0.73], "N98": [1.43, 0.62, -0.75], "N94": [-0.53, -1.98, -0.9], "Ga136": [-1.29, 1.21, 2.4], "Ga143": [1.8, 0.6, 2.34], "Ga114": [2.98, -0.72, -0.21], "Ga120": [-3.01, 0.74, -0.18], "Ga109": [0.87, -3.08, -0.19], "Ga106": [-0.84, 3.14, -0.12], "Ga107": [2.22, 2.42, -0.18], "Ga119": [-2.28, -2.37, -0.19], "Ga76": [-1.25, 1.26, -2.79], "Ga83": [1.68, 0.54, -2.8], "Ga79": [-0.48, -1.84, -2.85], "N65": [-0.02, -0.05, -3.44], "Ga139": [-0.58, -2.18, 2.63], "N124": [0.88, -3.04, 1.81], "N134": [-2.24, -2.34, 1.77], "O154": [-0.58, -2.37, 4.46]}}, {"charge": "+1", "net_spin_moment_mu_B": 1, "atoms": [{"atom": "C286", "bonds_angstrom": {"N91": 1.477, "N98": 1.481, "N94": 1.488}, "bond_angles_degrees": [117.1, 118.0, 118.0], "iao_charge": 0.23}, {"atom": "H287", "bonds_angstrom": {"N125": 1.034}, "iao_charge": 0.27}], "new_bonds_angstrom": {"N91–C286": 1.48, "N94–C286": 1.49, "N98–C286": 1.48, "N125–H287": 1.03}, "largest_move_of_a_host_atom_angstrom": {"within 5 Å": 0.39, "beyond": 0.11}, "hirshfeld_spins": {"C286": 0.47}, "hyperfine_couplings_MHz": [{"atom": "C286", "isotope": "C-13", "isotropic": 203.7, "principal_values": [134.4, 134.4, 342.3]}, {"atom": "H287", "isotope": "H-1", "isotropic": -31.2, "principal_values": [-62.8, -62.5, 31.5]}, {"atom": "N125", "isotope": "N-14", "isotropic": 16.8, "principal_values": [12.8, 12.8, 24.8]}, {"atom": "N98", "isotope": "N-14", "isotropic": 3.9, "principal_values": [1.5, 1.7, 8.4]}], "localised_orbitals": [{"eV": 1.3, "spin": "up", "filling": 1.0, "share_on_the_near_atoms": 0.85, "largest_shares": {"C286": 0.33, "N91": 0.09, "N98": 0.09, "N94": 0.08}}, {"eV": 3.75, "spin": "down", "filling": 0.0, "share_on_the_near_atoms": 0.62, "largest_shares": {"C286": 0.24, "H287": 0.06}}], "included_correction_for_periodic_images_eV": 0.11}, {"charge": "0", "net_spin_moment_mu_B": 0, "atoms": [{"atom": "C286", "bonds_angstrom": {"H287": 1.087, "N91": 1.539, "N98": 1.546, "N94": 1.556}, "bond_angles_degrees": [102.8, 104.5, 105.1, 113.7, 114.4, 114.6], "iao_charge": 0.15}, {"atom": "H287", "bonds_angstrom": {"C286": 1.087}, "iao_charge": 0.21}], "new_bonds_angstrom": {"N91–C286": 1.54, "N94–C286": 1.56, "N98–C286": 1.55, "C286–H287": 1.09}, "largest_move_of_a_host_atom_angstrom": {"within 5 Å": 0.42, "beyond": 0.13}, "localised_orbitals": [{"eV": 1.04, "spin": "both", "filling": 1.0, "share_on_the_near_atoms": 0.82, "largest_shares": {"N125": 0.47, "H287": 0.1, "C286": 0.08}}], "included_correction_for_periodic_images_eV": 0.0}], "hydrogen's_vibrations_in_r²SCAN": {"charge": "+2", "stretches_with_only_that_bond's_atoms_moving_per_cm": [{"bond": "N94–H287", "length_angstrom": 1.009, "with_H": {"harmonic": 3567, "anharmonic_fundamental": 3408}, "with_D": {"harmonic": 2606, "anharmonic_fundamental": 2521}}], "harmonic_modes_of_its_H_with_all_other_atoms_held_per_cm": [812, 858, 3463], "their_zero_point_energy_eV": {"H": 0.318, "D": 0.225}}, "higher_forms_with_the_passivant": {"charge +5": {"HSE06": [{"eV_higher": 0.26, "net_spin_moment_mu_B": 1, "new_bonds_angstrom": {"N91–C286": 1.37, "N92–H287": 1.01, "N94–N125": 1.36, "N98–C286": 1.37, "N125–C286": 1.36, "Ga136–O225": 2.0, "Ga139–O151": 1.93, "Ga143–O151": 1.91, "O212–Al252": 2.0}, "broken_bonds_angstrom": {"Ga77–N92": 3.0, "N125–Ga136": 3.82, "N125–Ga139": 2.97, "N125–Ga143": 3.62, "O151–Al230": 3.1, "O151–Al275": 3.6, "Al203–O237": 2.38, "O212–Al231": 2.89, "O225–Al252": 3.77}}, {"eV_higher": 0.33, "net_spin_moment_mu_B": 1, "new_bonds_angstrom": {"N91–C286": 1.37, "N94–N125": 1.36, "N98–C286": 1.37, "N122–H287": 1.03, "N125–C286": 1.36, "Ga136–O225": 2.01, "Ga139–O151": 1.93, "Ga143–O151": 1.9, "O212–Al252": 2.01}, "broken_bonds_angstrom": {"N122–Ga140": 2.62, "N125–Ga136": 3.8, "N125–Ga139": 2.95, "N125–Ga143": 3.63, "O151–Al230": 3.08, "O151–Al275": 3.56, "O212–Al231": 2.91, "O225–Al252": 3.78}}, {"eV_higher": 1.1, "net_spin_moment_mu_B": 1, "new_bonds_angstrom": {"N65–H287": 1.02, "N91–C286": 1.37, "N94–N125": 1.36, "N98–C286": 1.37, "N125–C286": 1.36, "Ga136–O225": 2.02, "Ga139–O151": 1.93, "Ga143–O151": 1.91, "O212–Al252": 2.0}, "broken_bonds_angstrom": {"N125–Ga136": 3.81, "N125–Ga139": 2.98, "N125–Ga143": 3.64, "O151–Al230": 3.11, "O151–Al275": 3.62, "Al203–O237": 2.39, "O212–Al231": 2.89, "O225–Al252": 3.78}}]}, "charge +4": {"r²SCAN": [{"eV_higher": 0.06, "net_spin_moment_mu_B": 0, "new_bonds_angstrom": {"N91–C286": 1.37, "N94–N125": 1.47, "N98–C286": 1.37, "N125–C286": 1.38, "N125–H287": 1.01, "Ga136–O225": 2.03, "Ga139–O151": 1.95, "Ga143–O151": 1.92, "O212–Al252": 2.01}, "broken_bonds_angstrom": {"N125–Ga136": 3.67, "N125–Ga139": 2.86, "N125–Ga143": 3.48, "O151–Al230": 3.07, "O151–Al275": 3.58, "Al203–O237": 2.33, "O212–Al231": 2.87, "O225–Al252": 3.77}}, {"eV_higher": 1.06, "net_spin_moment_mu_B": 0, "new_bonds_angstrom": {"N91–C286": 1.42, "N94–N125": 1.45, "N98–C286": 1.41, "N125–C286": 1.32, "Ga136–O225": 1.98, "Ga139–O151": 2.11, "Ga143–O151": 2.05, "O151–H287": 1.02, "O212–Al252": 2.03}, "broken_bonds_angstrom": {"N125–Ga136": 4.07, "N125–Ga139": 3.19, "N125–Ga143": 3.51, "O151–Al230": 3.34, "O151–Al275": 3.8, "Al203–O237": 2.3, "O212–Al231": 2.87, "O225–Al252": 3.84}}, {"eV_higher": 1.26, "net_spin_moment_mu_B": 0, "new_bonds_angstrom": {"N91–C286": 1.43, "N94–N125": 1.42, "N98–C286": 1.45, "N122–H287": 1.02, "N125–C286": 1.29, "Ga136–O225": 2.04, "Ga139–O151": 1.93, "Ga143–O151": 1.89, "O212–Al252": 1.99}, "broken_bonds_angstrom": {"Ga107–N122": 2.88, "N125–Ga136": 4.18, "N125–Ga139": 3.26, "N125–Ga143": 3.65, "O151–Al230": 3.16, "O151–Al275": 3.59, "O212–Al231": 2.9, "O225–Al252": 3.78}}, {"eV_higher": 1.36, "net_spin_moment_mu_B": 0, "new_bonds_angstrom": {"N91–C286": 1.43, "N92–H287": 1.03, "N94–N125": 1.42, "N98–C286": 1.44, "N125–C286": 1.29, "Ga136–O225": 2.01, "Ga139–O151": 1.93, "Ga143–O151": 1.91, "O212–Al252": 2.02}, "broken_bonds_angstrom": {"N125–Ga136": 4.24, "N125–Ga139": 3.27, "N125–Ga143": 3.59, "O151–Al230": 3.16, "O151–Al275": 3.64, "Al203–O237": 2.31, "O212–Al231": 2.86, "O225–Al252": 3.78}}, {"eV_higher": 1.71, "net_spin_moment_mu_B": 0, "new_bonds_angstrom": {"N65–H287": 1.03, "N91–C286": 1.43, "N94–N125": 1.42, "N98–C286": 1.45, "N125–C286": 1.3, "Ga136–O225": 2.04, "Ga139–O151": 1.93, "Ga143–O151": 1.92, "O212–Al252": 2.01}, "broken_bonds_angstrom": {"N125–Ga136": 4.28, "N125–Ga139": 3.34, "N125–Ga143": 3.68, "O151–Al230": 3.18, "O151–Al275": 3.66, "Al203–O237": 2.32, "O212–Al231": 2.87, "O225–Al252": 3.79}}]}, "charge +3": {"r²SCAN": [{"eV_higher": 0.22, "net_spin_moment_mu_B": 1, "new_bonds_angstrom": {"N91–H287": 1.01, "N94–C286": 1.23, "N98–C286": 1.24}, "broken_bonds_angstrom": {"N94–Ga119": 2.47, "N98–Ga107": 2.4}}, {"eV_higher": 0.46, "net_spin_moment_mu_B": 1, "new_bonds_angstrom": {"N91–H287": 1.01, "N98–C286": 1.25, "N125–C286": 1.22}, "broken_bonds_angstrom": {"Ga83–N98": 2.46, "N125–Ga139": 2.55}}]}, "charge +2": {"HSE06": [{"eV_higher": 0.04, "net_spin_moment_mu_B": 0, "new_bonds_angstrom": {"N91–C286": 1.4, "N94–C286": 1.41, "N98–C286": 1.41, "N125–H287": 1.01}}], "r²SCAN": [{"eV_higher": 0.11, "net_spin_moment_mu_B": 0, "new_bonds_angstrom": {"N91–C286": 1.43, "N94–C286": 1.42, "N98–H287": 1.01, "N125–C286": 1.38}, "broken_bonds_angstrom": {"N125–Ga143": 2.38}}, {"eV_higher": 1.07, "net_spin_moment_mu_B": 0, "new_bonds_angstrom": {"N91–C286": 1.43, "N98–C286": 1.41, "N125–C286": 1.31, "N125–H287": 1.01, "Ga136–O225": 1.98, "Ga139–O151": 1.96, "Ga143–O151": 2.11, "O212–Al252": 2.02}, "broken_bonds_angstrom": {"N125–Ga136": 2.88, "N125–Ga139": 2.91, "O151–Al230": 2.38, "O151–Al275": 3.02, "Al203–O237": 2.38, "O212–Al231": 2.88, "O225–Al252": 3.58}}, {"eV_higher": 1.56, "net_spin_moment_mu_B": 0, "new_bonds_angstrom": {"N91–C286": 1.58, "N94–C286": 1.56, "N98–C286": 1.56, "N125–C286": 1.6, "N135–H287": 1.01, "Ga144–O160": 2.18, "O155–Al213": 2.24}, "broken_bonds_angstrom": {"N135–Ga144": 3.03}}, {"eV_higher": 1.9, "net_spin_moment_mu_B": 0, "new_bonds_angstrom": {"N91–C286": 1.56, "N94–C286": 1.56, "N98–C286": 1.58, "N125–C286": 1.59, "N129–H287": 1.02, "Ga147–H287": 1.93, "O212–Al228": 2.08}, "broken_bonds_angstrom": {"N129–Ga147": 2.73}}, {"eV_higher": 2.4, "net_spin_moment_mu_B": 0, "new_bonds_angstrom": {"N91–C286": 1.56, "N94–C286": 1.58, "N97–H287": 1.03, "N98–C286": 1.58, "Ga114–H287": 1.93, "N125–C286": 1.58}}, {"eV_higher": 2.81, "net_spin_moment_mu_B": 0, "new_bonds_angstrom": {"N65–H287": 1.03, "Ga83–H287": 1.95, "N91–C286": 1.6, "N94–C286": 1.58, "N98–C286": 1.61, "N125–C286": 1.54}}]}, "charge +1": {"r²SCAN": [{"eV_higher": 0.12, "net_spin_moment_mu_B": 1, "new_bonds_angstrom": {"N91–H287": 1.04, "N94–C286": 1.48, "N98–C286": 1.5, "N125–C286": 1.48}}, {"eV_higher": 0.21, "net_spin_moment_mu_B": 1, "new_bonds_angstrom": {"N91–C286": 1.5, "N94–C286": 1.49, "N98–H287": 1.04, "N125–C286": 1.48}}, {"eV_higher": 0.24, "net_spin_moment_mu_B": 1, "new_bonds_angstrom": {"N91–C286": 1.46, "N94–H287": 1.01, "N98–C286": 1.46, "N125–C286": 1.32}, "broken_bonds_angstrom": {"N125–Ga139": 2.82}}, {"eV_higher": 2.68, "net_spin_moment_mu_B": 1, "new_bonds_angstrom": {"N94–C286": 1.48, "N98–C286": 1.49, "N125–C286": 1.47, "N129–H287": 1.03, "Ga147–H287": 1.91, "O212–Al228": 2.1}, "broken_bonds_angstrom": {"N129–Ga147": 2.59}}, {"eV_higher": 2.93, "net_spin_moment_mu_B": 1, "new_bonds_angstrom": {"N94–C286": 1.48, "N98–C286": 1.49, "N124–H287": 1.03, "N125–C286": 1.47}, "broken_bonds_angstrom": {"Ga109–N124": 2.48}}, {"eV_higher": 3.19, "net_spin_moment_mu_B": 1, "new_bonds_angstrom": {"N94–C286": 1.48, "N97–H287": 1.01, "N98–C286": 1.49, "Ga113–H287": 1.83, "N125–C286": 1.47}, "broken_bonds_angstrom": {"N97–Ga113": 2.64}}, {"eV_higher": 3.35, "net_spin_moment_mu_B": 1, "new_bonds_angstrom": {"N91–C286": 1.58, "N94–C286": 1.56, "N98–C286": 1.58, "N125–C286": 1.58}}]}, "charge 0": {"HSE06": [{"eV_higher": 0.09, "net_spin_moment_mu_B": 0, "new_bonds_angstrom": {"N94–C286": 1.53, "N98–C286": 1.55, "N125–C286": 1.56, "O155–Al213": 2.25, "C286–H287": 1.08}}], "r²SCAN": [{"eV_higher": 0.07, "net_spin_moment_mu_B": 0, "new_bonds_angstrom": {"N94–C286": 1.54, "N98–C286": 1.56, "N125–C286": 1.57, "O155–Al213": 2.2, "C286–H287": 1.09}}, {"eV_higher": 0.22, "net_spin_moment_mu_B": 0, "new_bonds_angstrom": {"N91–C286": 1.57, "N94–C286": 1.54, "N125–C286": 1.56, "O155–Al213": 2.23, "C286–H287": 1.08}}, {"eV_higher": 0.85, "net_spin_moment_mu_B": 0, "new_bonds_angstrom": {"N91–C286": 1.47, "N94–H287": 1.01, "N98–C286": 1.47, "N125–C286": 1.29, "Ga139–Ga143": 2.79}, "broken_bonds_angstrom": {"N125–Ga139": 2.84}}, {"eV_higher": 1.26, "net_spin_moment_mu_B": 0, "new_bonds_angstrom": {"N91–C286": 1.47, "N98–C286": 1.48, "N122–H287": 1.01, "N125–C286": 1.29, "Ga139–Ga143": 2.37}, "broken_bonds_angstrom": {"N122–Ga143": 3.12, "N125–Ga139": 3.01}}, {"eV_higher": 1.48, "net_spin_moment_mu_B": 0, "new_bonds_angstrom": {"N91–C286": 1.47, "N98–C286": 1.46, "N121–H287": 1.01, "N125–C286": 1.3, "Ga136–Ga139": 2.32}, "broken_bonds_angstrom": {"N121–Ga136": 3.21, "N125–Ga139": 3.12}}, {"eV_higher": 2.76, "net_spin_moment_mu_B": 0, "new_bonds_angstrom": {"Ga76–H287": 1.77, "Ga77–H287": 1.84, "Ga83–H287": 1.79, "N91–C286": 1.56, "N94–C286": 1.57, "N98–C286": 1.56, "N125–C286": 1.61}}, {"eV_higher": 3.5, "net_spin_moment_mu_B": 0, "new_bonds_angstrom": {"N91–C286": 1.47, "N92–H287": 1.01, "N98–C286": 1.48, "Ga107–H287": 1.88, "N125–C286": 1.28, "Ga139–Ga143": 2.55}, "broken_bonds_angstrom": {"N92–Ga107": 2.75, "N122–Ga143": 2.41, "N125–Ga139": 2.9}}]}}, "run_times": ["r²SCAN relaxation in our DFT code, 30 runs (285 to 286 atoms): 75 to 786 s each on 16 vCPUs (AMD EPYC, AMD EPYC 9755, AMD EPYC 9R45, Intel Xeon, Intel Xeon 6975P-C).", "search of the defect's forms with the learned potential PET-MAD, 6 runs (285 to 286 atoms): 273 to 578 s each on 16 vCPUs (AMD EPYC, Intel Xeon).", "r²SCAN single point with a search for lower states in our DFT code, 4 runs (285 to 286 atoms): 141 to 457 s each on 16 vCPUs (AMD EPYC, AMD EPYC 9755, Intel Xeon).", "r²SCAN rough single points on the proposed forms in our DFT code, 21 runs (285 to 286 atoms): 90 to 418 s each on 16 vCPUs (AMD EPYC, AMD EPYC 9755, Intel Xeon, Intel Xeon 6975P-C).", "r²SCAN relaxation in our DFT code, 100 runs (285 to 286 atoms): 12 to 32 s each on one H100.", "relaxations with a learned potential, and not DFT, 26 runs (285 to 286 atoms): 4 to 23 s each on one shared H100.", "r²SCAN single point with a search for lower states in our DFT code, 14 runs (285 to 286 atoms): 13 to 21 s each on one H100.", "HSE06 relaxation in our DFT code, 4 runs (285 to 286 atoms): 310 to 690 s each on 16 vCPUs (AMD EPYC, Intel Xeon).", "HSE06 single point with a search for lower states in our DFT code, 4 runs (285 to 286 atoms): 611 to 1,440 s each on 32 vCPUs (AMD EPYC, Intel Xeon).", "HSE06 relaxation in our DFT code, 24 runs (285 to 286 atoms): 16 to 56 s each on one H100.", "HSE06 single point with a search for lower states in our DFT code, 13 runs (285 to 286 atoms): 39 to 54 s each on one H100.", "HISS single point with a search for lower states in our DFT code, 13 runs (285 to 286 atoms): 53 to 97 s each on one H100.", "HISS single point with a search for lower states in our DFT code (285 atoms): 607 s on 32 vCPUs (AMD EPYC).", "TASK single point with a search for lower states in our DFT code, 13 runs (285 to 286 atoms): 13 to 23 s each on one H100.", "TASK single point with a search for lower states in our DFT code (285 atoms): 132 s on 16 vCPUs (AMD EPYC).", "r²SCAN displacements of hydrogen in our DFT code (286 atoms): 802 s on 16 vCPUs (AMD EPYC 9755).", "HSE06 relaxation in our DFT code (286 atoms): 382 s on 32 vCPUs (AMD EPYC)."]}